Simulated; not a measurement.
{"material": "amorphous La₀.₅Ti₀.₅O₁.₀₇N₀.₄₆ on GaN", "family": "amorphous insulators on GaN and silicon carbide", "design": {"channel": "GaN", "host": "La", "guest": "Ti", "share": 0.5, "nitrogen": 0.3}, "what": "one cell of amorphous La₀.₅Ti₀.₅O₁.₀₇N₀.₄₆", "formula": "La20Ti20N18O43", "method": "Quenched from the melt with the learned potential PET-MAD, which also gave the vibrations, and relaxed with its cell in r²SCAN (our DFT code). The gap with vibrations is from one snapshot, so its difference from the gap at rest is noisy. A gap is at Γ. It passes over one filled level for every 20 anions, and up to as many empty ones that are spread over fewer than ten atoms. The optical permittivity is from r²SCAN in VASP.", "check_against_measurements": {"summary": "Barriers for holes were compared with 18 photoemission values from three groups, mostly of simple oxides on GaN. A change of insulator within one group's values was 0.63 eV off, against 1.03 eV for predicting no change, but among the metal oxides alone it was hardly better than predicting no change. Barriers for electrons failed the same check (1.6 eV off, no better than no change), and oxynitrides, the interface's own dipole and the other properties are unchecked.", "properties": {"barrier for holes": {"bar": "missed, with an error in a change of 0.63 eV, where 0.5 was allowed and predicting no change gives 1.03", "least_change_taken_as_resolved": "0.65 eV"}}, "failed": {"barrier for electrons": "an error in a change of 1.63 eV, against a bar of 0.50 and 1.60 for predicting no change"}}, "known_limit": "Against 12 measured cases on GaN and SiC, ten of this method's conduction edges were within about 0.8 eV, as often high as low. MgO's was about 3 eV too low, and that of an oxide of Al and Ti 1.5 eV too high. So a change in the barrier for electrons between insulators was no better than predicting none.", "caveats": ["By our own rule, a cell is partly crystallised if its cations' strongest Bragg peak is over half a perfect crystal's. Glassy ones have 0.15 to 0.4 of it, and some lie between.", "The hybrid's gaps of these glasses can miss those of real films by about 2 eV either way. Silica's is 9.9 eV against a measured 8.9 (Afanas'ev and Stesmans, 2000), and MgO's barriers on GaN are 2.3 eV for holes and 0.1 for electrons, against a measured 1.2 and 2.8 (Supardan and colleagues, 2019)."], "quench_ps": 13.8, "partly_crystallised": false, "density_g_cm3": 4.952, "optical_permittivity_zz": 5.128, "gap_ev": {"r2scan": 2.949, "hse06": 3.811, "dielectric_dependent_pbe0": 4.113, "dielectric_dependent_pbe0_with_vibrations": 3.928}, "cations": {"La": {"anions_around": 6.75, "median_bond_angstrom": 2.495}, "Ti": {"anions_around": 4.75, "median_bond_angstrom": 1.912}}, "largest_force_left_ev_angstrom": 0.023, "structure_from_learned_potential": {"lattice_angstrom": [[11.591, 0.0, 0.0], [0.0, 11.591, 0.0], [0.0, 0.0, 11.591]], "sites_fractional": [["O", 0.8673, 0.0616, 0.092], ["La", 0.2636, 0.1555, 0.5516], ["La", 0.9013, 0.3093, 0.6843], ["O", 0.7725, 0.4721, 0.6723], ["La", 0.6215, 0.8145, 0.0839], ["N", 0.653, 0.1164, 0.0315], ["O", 0.0807, 0.282, 0.5749], ["La", 0.4137, 0.6452, 0.2376], ["O", 0.0614, 0.7538, 0.4102], ["O", 0.4592, 0.1817, 0.4849], ["Ti", 0.9216, 0.9216, 0.6733], ["N", 0.105, 0.5097, 0.8906], ["O", 0.3351, 0.0483, 0.1772], ["O", 0.7544, 0.1989, 0.7707], ["Ti", 0.2177, 0.0491, 0.2882], ["La", 0.2496, 0.8713, 0.0681], ["O", 0.0348, 0.778, 0.0699], ["O", 0.7222, 0.3948, 0.0464], ["La", 0.2437, 0.8193, 0.4736], ["O", 0.7737, 0.9521, 0.7054], ["N", 0.2168, 0.6985, 0.6376], ["La", 0.3518, 0.2424, 0.1071], ["N", 0.1787, 0.7292, 0.8674], ["Ti", 0.9627, 0.0976, 0.5019], ["N", 0.5373, 0.6234, 0.0442], ["O", 0.9998, 0.0794, 0.6608], ["O", 0.0989, 0.4673, 0.3862], ["O", 0.5369, 0.3119, 0.7191], ["O", 0.3559, 0.5566, 0.9039], ["O", 0.5767, 0.4978, 0.2513], ["Ti", 0.3615, 0.6136, 0.613], ["Ti", 0.064, 0.3676, 0.9592], ["Ti", 0.0181, 0.905, 0.3625], ["N", 0.8293, 0.2485, 0.2245], ["O", 0.9421, 0.7618, 0.6952], ["O", 0.633, 0.7231, 0.2722], ["O", 0.5792, 0.5185, 0.8069], ["Ti", 0.2811, 0.8154, 0.7591], ["O", 0.0843, 0.0128, 0.0731], ["La", 0.4987, 0.0396, 0.3358], ["Ti", 0.5867, 0.483, 0.0915], ["O", 0.2639, 0.9262, 0.6425], ["N", 0.2584, 0.4815, 0.6685], ["N", 0.2992, 0.9496, 0.879], ["Ti", 0.9476, 0.9129, 0.1018], ["La", 0.1187, 0.0919, 0.8526], ["N", 0.8343, 0.1954, 0.488], ["Ti", 0.7576, 0.2786, 0.3708], ["Ti", 0.613, 0.438, 0.6563], ["La", 0.3395, 0.3573, 0.8239], ["O", 0.669, 0.9766, 0.2343], ["Ti", 0.5079, 0.637, 0.8756], ["Ti", 0.1467, 0.5824, 0.7272], ["O", 0.6249, 0.2053, 0.3078], ["La", 0.0155, 0.1859, 0.1715], ["O", 0.8266, 0.854, 0.0047], ["O", 0.5007, 0.512, 0.5748], ["Ti", 0.729, 0.5909, 0.2834], ["Ti", 0.2207, 0.6069, 0.963], ["O", 0.7107, 0.7388, 0.5631], ["N", 0.277, 0.3524, 0.4658], ["N", 0.919, 0.9381, 0.5], ["N", 0.8175, 0.5783, 0.1557], ["Ti", 0.8335, 0.4068, 0.1603], ["La", 0.6285, 0.1442, 0.6037], ["O", 0.6513, 0.3433, 0.5183], ["O", 0.4333, 0.1862, 0.9237], ["La", 0.6202, 0.2767, 0.9081], ["O", 0.5285, 0.0313, 0.7434], ["La", 0.481, 0.3723, 0.4144], ["La", 0.9554, 0.7342, 0.8938], ["Ti", 0.2163, 0.3714, 0.3197], ["La", 0.0089, 0.6553, 0.2425], ["La", 0.5882, 0.8393, 0.6784], ["La", 0.7888, 0.0348, 0.895], ["N", 0.191, 0.2797, 0.9822], ["N", 0.0635, 0.0706, 0.3746], ["N", 0.4208, 0.7168, 0.732], ["O", 0.2364, 0.6519, 0.118], ["La", 0.8684, 0.6238, 0.5663], ["O", 0.3437, 0.4241, 0.2445], ["N", 0.9144, 0.8682, 0.2505], ["Ti", 0.146, 0.419, 0.5403], ["N", 0.2019, 0.2226, 0.2588], ["N", 0.283, 0.1675, 0.7493], ["O", 0.3718, 0.6685, 0.457], ["O", 0.9824, 0.2647, 0.8678], ["La", 0.7405, 0.8549, 0.3972], ["O", 0.1699, 0.8931, 0.2708], ["O", 0.485, 0.3834, 0.0291], ["O", 0.6014, 0.771, 0.8767], ["O", 0.7868, 0.4355, 0.3301], ["Ti", 0.7253, 0.1143, 0.1667], ["O", 0.9857, 0.39, 0.1066], ["O", 0.9726, 0.9377, 0.8364], ["Ti", 0.3918, 0.0704, 0.8204], ["O", 0.8414, 0.6627, 0.3721], ["O", 0.309, 0.0126, 0.4099], ["O", 0.5941, 0.9621, 0.4933], ["O", 0.4311, 0.8233, 0.1614], ["O", 0.0311, 0.5102, 0.6382]]}, "structure_after_r2scan": {"lattice_angstrom": [[11.79, -0.246, 0.157], [-0.246, 11.539, 0.07], [0.157, 0.07, 11.532]], "sites_fractional": [["O", 0.8707, 0.0624, 0.1033], ["La", 0.2593, 0.1536, 0.5471], ["La", 0.8998, 0.3146, 0.6839], ["O", 0.7695, 0.4724, 0.6704], ["La", 0.623, 0.8248, 0.0754], ["N", 0.6682, 0.1108, 0.0246], ["O", 0.0734, 0.277, 0.5663], ["La", 0.4179, 0.6428, 0.2328], ["O", 0.0504, 0.7518, 0.4282], ["O", 0.4548, 0.1831, 0.481], ["Ti", 0.921, 0.9187, 0.6798], ["N", 0.0926, 0.5121, 0.8886], ["O", 0.3328, 0.05, 0.1769], ["O", 0.7529, 0.2011, 0.7657], ["Ti", 0.2151, 0.0464, 0.2881], ["La", 0.248, 0.8683, 0.0697], ["O", 0.037, 0.7821, 0.0781], ["O", 0.7252, 0.3986, 0.0411], ["La", 0.2382, 0.8157, 0.4767], ["O", 0.7794, 0.9432, 0.729], ["N", 0.217, 0.6962, 0.6448], ["La", 0.344, 0.2438, 0.1006], ["N", 0.1881, 0.7301, 0.8818], ["Ti", 0.9593, 0.1024, 0.5074], ["N", 0.5386, 0.6218, 0.0423], ["O", 0.9919, 0.0812, 0.6667], ["O", 0.1056, 0.4669, 0.3815], ["O", 0.5418, 0.31, 0.7189], ["O", 0.3506, 0.5529, 0.9103], ["O", 0.581, 0.4966, 0.2464], ["Ti", 0.3597, 0.6143, 0.6115], ["Ti", 0.0609, 0.362, 0.9544], ["Ti", 0.0125, 0.9038, 0.3769], ["N", 0.829, 0.2501, 0.2216], ["O", 0.9441, 0.7591, 0.701], ["O", 0.6421, 0.7218, 0.2597], ["O", 0.5706, 0.5202, 0.805], ["Ti", 0.2811, 0.8126, 0.7592], ["O", 0.0852, 0.0183, 0.0789], ["La", 0.496, 0.037, 0.335], ["Ti", 0.5903, 0.4817, 0.0872], ["O", 0.2577, 0.9258, 0.6424], ["N", 0.2507, 0.4781, 0.6679], ["N", 0.297, 0.9527, 0.8785], ["Ti", 0.9488, 0.9139, 0.109], ["La", 0.1256, 0.0911, 0.8539], ["N", 0.8353, 0.2003, 0.4865], ["Ti", 0.7579, 0.2798, 0.3669], ["Ti", 0.6118, 0.4411, 0.6531], ["La", 0.3498, 0.3599, 0.8134], ["O", 0.6647, 0.975, 0.2324], ["Ti", 0.5024, 0.636, 0.8777], ["Ti", 0.1406, 0.5727, 0.7266], ["O", 0.6276, 0.2002, 0.3089], ["La", 0.0144, 0.1865, 0.1854], ["O", 0.8325, 0.8557, 0.0102], ["O", 0.492, 0.5068, 0.5786], ["Ti", 0.7367, 0.5928, 0.2728], ["Ti", 0.2154, 0.6009, 0.9681], ["O", 0.7116, 0.74, 0.5654], ["N", 0.2776, 0.3555, 0.4643], ["N", 0.9106, 0.9397, 0.5078], ["N", 0.8346, 0.5812, 0.1489], ["Ti", 0.837, 0.4091, 0.1522], ["La", 0.6242, 0.1497, 0.597], ["O", 0.6492, 0.35, 0.5134], ["O", 0.4338, 0.1834, 0.922], ["La", 0.6208, 0.2698, 0.9079], ["O", 0.5231, 0.0317, 0.735], ["La", 0.4828, 0.3749, 0.4117], ["La", 0.959, 0.7346, 0.9026], ["Ti", 0.2219, 0.3736, 0.3174], ["La", 0.0154, 0.6599, 0.2465], ["La", 0.5933, 0.8432, 0.6823], ["La", 0.8217, 0.0566, 0.8957], ["N", 0.1915, 0.2866, 0.9724], ["N", 0.0653, 0.0696, 0.3837], ["N", 0.4182, 0.7191, 0.7282], ["O", 0.2268, 0.6468, 0.1242], ["La", 0.8703, 0.632, 0.5663], ["O", 0.3507, 0.4253, 0.2395], ["N", 0.9149, 0.8713, 0.2605], ["Ti", 0.1435, 0.4167, 0.5356], ["N", 0.2035, 0.2224, 0.261], ["N", 0.2878, 0.1701, 0.7443], ["O", 0.3675, 0.6692, 0.4553], ["O", 0.9763, 0.2513, 0.8711], ["La", 0.7351, 0.8533, 0.3937], ["O", 0.1623, 0.8893, 0.2774], ["O", 0.491, 0.3773, 0.0304], ["O", 0.592, 0.774, 0.8762], ["O", 0.7833, 0.4363, 0.3186], ["Ti", 0.7278, 0.1134, 0.1657], ["O", 0.9884, 0.3851, 0.103], ["O", 0.9856, 0.9339, 0.8387], ["Ti", 0.392, 0.0718, 0.8148], ["O", 0.8382, 0.6605, 0.3708], ["O", 0.305, 0.0103, 0.4078], ["O", 0.594, 0.9643, 0.4903], ["O", 0.4302, 0.8227, 0.1595], ["O", 0.0287, 0.5049, 0.6314]]}, "run_times": ["r²SCAN and HSE06 on the channel's crystal in our DFT code (4 atoms): 11 s on 16 vCPUs (Intel Xeon).", "melt, quench and vibrations of the glass with PET-MAD, 6 runs (101 atoms): 1,423 to 3,233 s each on 4 vCPUs (AMD EPYC).", "r²SCAN relaxation of the glass in our DFT code, 6 runs (101 atoms): 284 to 689 s each on 16 vCPUs (AMD EPYC, Intel Xeon).", "levels of the glass in our DFT code, once with HSE06 and twice with dielectric-dependent PBE0, 6 runs (101 atoms): 313 to 1,144 s each on 16 vCPUs (AMD EPYC, Intel Xeon).", "melt and quench of the insulator on the channel with PET-MAD, 10 runs (282 atoms): 1,027 to 2,028 s each on 16 vCPUs (AMD EPYC).", "r²SCAN relaxation of the stack in our DFT code, 10 runs (372 atoms): 540 to 810 s each on 16 vCPUs (AMD EPYC, Intel Xeon)."]}